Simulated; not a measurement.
{"formula": "InSiAs", "space_group": "Imm2", "property": "Bader charges", "method": {"name": "r²SCAN+rVV10, with Bader's analysis of the density", "program": "our DFT code", "known_error": "In our tests on over 100 crystals, our DFT code's and VASP's mean charges of an element differed by 0.01 e in the median, and by about 0.3 e at most, in perchlorates, where our DFT code's match a calculation with all the electrons."}, "notes": ["Sites are numbered by element in the order of the structure's list, and are given only where an element's atoms differ by 0.05 e or more.", "A Bader charge is not an oxidation state: in a salt it's usually smaller, and in an alloy it also counts how the atoms share the space.", "Our own script averages the atoms' charges, and gives any maximum of the density on a bond between two like atoms of a non-metal or metalloid to those atoms."], "caution": "The crystal's structure or ground state is in some doubt; see the notes after the results.", "structure": {"cell": {"a": 4.079, "b": 12.426, "c": 5.942}, "sites": [["In", "4d", 0, 0.1576, 0], ["Si", "2a", 0, 0, 0.2834], ["Si", "2b", 0, 0.5, 0.9952], ["As", "4d", 0, 0.3431, 0.2215]], "relaxed_in": "r²SCAN+rVV10", "starting_structure": "a calculated one from the Alexandria database"}, "values": {"mean_charges_e": {"In": 0.69, "Si": 0.27, "As": -0.96}, "charges_of_unlike_sites_e": {"Si1": -0.16, "Si2": 0.69}, "mean_basin_volumes_Å3": {"In": 23.6, "Si": 21.0, "As": 30.6}}, "ground_state": {"method": "r²SCAN+rVV10", "program": "our DFT code", "energy_above_hull_meV_per_atom": 93, "magnetic_order": "none"}, "notes_on_the_results": {"notes": ["The remaining notes are on the crystal's structure and ground state.", "At its size, the gap in r²SCAN+rVV10 is typically 20 to 40% too narrow, by our tests, and can be under half the real one."]}, "run_times": {"this_property": ["Our DFT code, r²SCAN+rVV10 single point with Bader charges (6 atoms, 243 k-points): 23 s on 4 vCPUs (AMD EPYC)."]}}